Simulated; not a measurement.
{"material": "amorphous SiO₂/largely crystalline HfO₂ with an oxide layer of 75% W and 25% Yb", "family": "dipole layers between amorphous silica and largely crystalline hafnia", "design": {"dopant": "W", "codopant": "Yb", "share": 25}, "added_cations_1e14_per_cm2": {"W": 5.44, "Yb": 1.81}, "method": "Learned potentials made this structure. NEP89 quenched the two films, and PET-MAD relaxed them, and then, with every mass set to 25 u, melted the middle of the stack at 5000 K, held it at 3200 K for 4.5 ps, cooled it to 1400 K in 9 ps and then to 100 K, and relaxed it. r²SCAN in VASP at 420 eV (PAW, Γ point, dipole correction) then relaxed it for up to 12 steps, towards 0.12 eV/Å. Atoms tagged 0 stayed where the potentials put them, and those tagged 2 moved as one body. A threshold shift is the vacuum step of a blank, which is the same stack with a layer of HfO₂, less this stack's. The learned potential is poor for open 4f shells, so it melted Lu in place of Yb, and only the DFT relaxation tells the two apart. There Yb is trivalent, with its 4f electrons held in the core, so their levels are left out of the gap. Our DFT code has no PAW file of Eu, Gd or Yb with 4f in the core, so VASP calculated these cells. The undoped ones are our DFT code's.", "check_against_measurements": "This method missed its check: for six elements, differences between mean shifts were 0.32 V off, where 0.25 was allowed and predicting no change gives 0.44. That supports a large change's direction, and not its size. The other quantities are unchecked. No measured shift was compared for W. No measured shift was compared for Yb.", "limits": "There is no silicon channel, gate metal or fixed charge, and the layer was put at the interface by hand. The potentials have no explicit long-range electrostatics. PET-MAD's energies favour large dipoles more than r²SCAN's do, so it probably exaggerates differences between layers. The slab's free faces can set its gap. The melt's height is fixed by an assumed volume for each oxide, which the added thickness mostly repeats.", "note": "This is one small glass. Its step scatters from glass to glass by 0.6 to 1.2 V, depending on the layer, so only the mean of many is a prediction. A state's shares are of its weight inside VASP's PAW spheres, and another division would give other shares.", "zero_of_the_shifts": "The blank only adds HfO₂ to HfO₂, which should shift nothing, yet its vacuum step lies 0.26 ± 0.05 V from that of the stack with no layer, for an unknown cause. So the zero of these shifts is unsure by about that much, and those from the blank were mostly more negative than the measured ones. This layer's mean shift is negative from the blank and positive from the stack with no layer, so the calculation doesn't show which way it moves a threshold.", "threshold_shift_of_all_cells_V": {"mean": -0.183, "standard_error": 0.09, "cells": 126, "mean_from_the_stack_with_no_layer": 0.083}, "r2SCAN": {"vacuum_step_hafnia_less_silica_eV": -0.074, "slab_gap_eV": 2.194, "highest_filled_state_shares": {"O": 0.94, "Si": 0.0, "Hf": 0.06, "W": 0.0, "Yb": 0.0}, "lowest_empty_state_shares": {"O": 0.21, "Si": 0.0, "Hf": 0.07, "W": 0.7, "Yb": 0.03}, "threshold_shift_V": -1.534, "largest_force_left_eV_per_angstrom": 0.348, "dopants": {"W": {"effective_coordination_number": 4.32, "oxygen_bond_angstrom": 1.82, "share_of_its_oxygens_on_Si": 0.15, "share_of_its_oxygens_on_Hf": 0.54}, "Yb": {"effective_coordination_number": 4.7, "oxygen_bond_angstrom": 2.114, "share_of_its_oxygens_on_Si": 0.4, "share_of_its_oxygens_on_Hf": 0.3}}, "Si_O_Si_bridges": 42, "oxygens_on_one_Si": 12, "O_O_bonds": 0}, "structure_from_the_learned_potentials": {"cell_angstrom": [10.5, 10.5, 30.0], "elements": "O O O Si O Si O Si O O O Si Si O Si O Si O O Si O O O Si Si O O O Si Si O Si O Si O Si O Si O Si O O Si O Si O O O O Si O O O O O O O O O O Si O Si O Si O O O O O Si O Hf Hf O Hf O O O O O O Hf O Hf Hf O Hf O Hf O O O O O Hf Hf Hf O O Hf O Hf O O O O Hf Hf O O O Hf O O O Hf O O Hf O O O Hf O O O O O O Hf O Hf O O O Hf O O Hf O O Hf O O O O O O W O O O W Yb O W O O W O O O O Yb W O O O W O O O", "tags": "11101001101000111110100100000011100101010110010010110101001111001000111022211212212212111122111211121212112121212212112221222121211121221212122111111111111111111111111111111", "positions_angstrom": [[2.671, 5.819, 9.807], [3.998, 1.732, 11.498], [4.78, 0.15, 9.641], [3.048, 6.274, 8.299], [5.662, 5.541, 9.436], [3.704, 4.766, 5.833], [3.866, 1.414, 7.344], [3.648, 0.287, 10.771], [6.056, 9.446, 17.837], [5.513, 8.206, 5.219], [7.158, 6.022, 11.492], [8.765, 9.824, 6.152], [5.03, 0.634, 8.161], [2.208, 0.648, 5.395], [2.144, 4.045, 16.018], [6.593, 8.267, 12.666], [5.618, 7.08, 8.848], [8.673, 8.165, 11.01], [8.434, 1.613, 9.688], [8.962, 6.721, 6.343], [1.118, 4.659, 11.582], [8.94, 5.704, 7.622], [10.147, 10.12, 5.307], [2.52, 4.559, 10.772], [7.987, 1.631, 8.138], [7.657, 6.452, 5.372], [0.04, 3.918, 8.78], [5.44, 9.821, 7.269], [5.764, 9.775, 5.662], [8.961, 4.293, 8.419], [3.651, 9.629, 11.825], [7.181, 7.647, 11.304], [0.655, 1.499, 8.476], [3.611, 1.467, 5.744], [2.461, 5.691, 5.23], [6.493, 7.513, 14.125], [8.666, 0.412, 7.341], [9.108, 1.624, 11.116], [1.766, 6.825, 7.477], [1.015, 10.463, 8.88], [6.324, 6.992, 7.416], [8.105, 4.411, 9.765], [4.769, 3.053, 11.98], [6.371, 1.542, 8.211], [6.106, 6.777, 5.811], [9.091, 0.178, 11.765], [8.414, 3.063, 7.489], [5.112, 5.533, 5.408], [2.265, 0.195, 9.886], [1.471, 6.856, 5.868], [6.312, 8.009, 9.965], [10.361, 9.694, 9.695], [4.819, 0.511, 5.067], [3.71, 4.316, 11.864], [8.879, 8.308, 6.748], [6.042, 3.522, 11.088], [3.632, 4.993, 7.454], [3.628, 3.132, 5.421], [8.666, 2.802, 12.154], [0.152, 2.283, 10.912], [9.8, 9.3, 11.183], [0.443, 8.878, 12.171], [1.202, 9.896, 5.814], [1.726, 8.403, 5.334], [6.713, 4.859, 10.465], [1.096, 9.805, 7.418], [4.09, 7.516, 8.497], [7.354, 10.024, 5.335], [5.326, 2.905, 13.517], [2.341, 3.233, 9.825], [0.857, 2.732, 9.456], [10.402, 6.494, 5.601], [4.076, 9.416, 24.499], [9.332, 9.411, 24.511], [5.222, 0.663, 24.933], [3.394, 7.197, 20.236], [1.805, 2.441, 16.113], [0.296, 2.411, 23.115], [0.933, 5.128, 15.913], [5.548, 5.915, 23.114], [5.218, 4.166, 24.928], [1.573, 5.99, 19.143], [4.072, 5.913, 24.498], [8.078, 2.412, 22.928], [3.713, 5.98, 14.193], [1.413, 0.663, 23.397], [9.556, 7.574, 20.799], [9.3, 9.62, 20.903], [2.701, 6.911, 12.923], [5.662, 4.392, 19.578], [0.299, 9.413, 23.116], [8.073, 5.915, 22.928], [3.703, 10.157, 19.529], [3.569, 7.548, 18.229], [6.534, 3.912, 21.271], [1.408, 7.662, 23.393], [7.526, 2.105, 20.774], [7.67, 0.446, 17.367], [9.179, 1.091, 20.83], [2.782, 0.668, 24.872], [1.801, 6.694, 17.191], [10.475, 7.658, 24.926], [2.51, 3.948, 19.442], [5.218, 7.664, 24.93], [6.415, 6.115, 18.957], [7.52, 8.806, 20.177], [8.036, 0.664, 24.89], [4.571, 8.614, 16.779], [4.073, 2.413, 24.501], [1.681, 7.505, 21.256], [2.821, 5.91, 22.91], [8.668, 9.71, 16.106], [1.41, 4.161, 23.394], [2.827, 9.424, 22.911], [0.205, 7.48, 15.934], [5.553, 9.416, 23.12], [0.377, 5.99, 20.784], [3.485, 10.251, 16.46], [2.779, 4.164, 24.867], [9.33, 2.409, 24.511], [0.293, 5.91, 23.111], [4.988, 8.152, 20.75], [8.033, 7.664, 24.884], [6.664, 4.164, 23.41], [10.475, 4.16, 24.929], [3.943, 5.303, 20.236], [2.826, 2.411, 22.91], [7.628, 3.403, 19.121], [2.779, 7.665, 24.862], [9.308, 5.275, 19.61], [5.765, 9.82, 19.932], [1.026, 8.489, 18.028], [9.328, 5.909, 24.51], [8.944, 4.732, 16.972], [8.032, 4.162, 24.884], [8.082, 9.421, 22.928], [8.098, 6.955, 19.394], [10.48, 0.66, 24.931], [4.303, 3.093, 19.06], [6.668, 0.664, 23.414], [0.849, 10.053, 20.582], [5.552, 2.414, 23.12], [6.663, 7.664, 23.411], [1.374, 4.319, 21.205], [6.702, 1.546, 15.906], [9.304, 9.832, 18.581], [3.087, 4.189, 14.731], [0.594, 10.1, 15.907], [5.58, 8.438, 15.122], [9.917, 8.792, 17.096], [7.911, 7.211, 14.753], [5.595, 4.105, 16.244], [1.545, 0.733, 17.951], [2.015, 0.633, 15.843], [2.232, 8.901, 13.043], [9.033, 1.994, 17.464], [6.374, 3.13, 15.068], [7.881, 3.929, 14.728], [6.325, 0.63, 21.379], [9.282, 3.624, 18.256], [5.632, 6.132, 13.917], [2.79, 4.634, 17.4], [6.885, 0.987, 19.094], [0.425, 3.045, 13.852], [9.354, 5.878, 15.202], [2.066, 0.403, 19.58], [9.588, 5.337, 13.146], [8.809, 7.395, 17.623], [0.527, 3.465, 18.617], [10.237, 3.841, 12.525], [2.363, 0.427, 14.141], [3.217, 7.186, 15.758], [2.207, 1.995, 20.282]]}, "structure_after_r2SCAN": {"cell_angstrom": [10.5, 10.5, 30.0], "elements": "O O O Si O Si O Si O O O Si Si O Si O Si O O Si O O O Si Si O O O Si Si O Si O Si O Si O Si O Si O O Si O Si O O O O Si O O O O O O O O O O Si O Si O Si O O O O O Si O Hf Hf O Hf O O O O O O Hf O Hf Hf O Hf O Hf O O O O O Hf Hf Hf O O Hf O Hf O O O O Hf Hf O O O Hf O O O Hf O O Hf O O O Hf O O O O O O Hf O Hf O O O Hf O O Hf O O Hf O O O O O O W O O O W Yb O W O O W O O O O Yb W O O O W O O O", "tags": "11101001101000111110100100000011100101010110010010110101001111001000111022211212212212111122111211121212112121212212112221222121211121221212122111111111111111111111111111111", "positions_angstrom": [[2.661, 5.823, 9.806], [3.95, 1.727, 11.456], [4.726, 0.134, 9.625], [3.048, 6.274, 8.299], [5.668, 5.524, 9.437], [3.704, 4.766, 5.833], [3.866, 1.414, 7.344], [3.607, 0.271, 10.774], [5.488, 9.29, 18.078], [5.513, 8.206, 5.219], [7.17, 5.99, 11.515], [8.765, 9.824, 6.152], [5.03, 0.634, 8.161], [2.208, 0.648, 5.395], [1.761, 3.954, 16.26], [6.333, 8.074, 12.81], [5.616, 7.066, 8.864], [8.51, 8.272, 11.195], [8.427, 1.598, 9.695], [8.962, 6.721, 6.343], [1.034, 4.741, 11.55], [8.94, 5.704, 7.622], [10.147, 10.12, 5.307], [2.46, 4.565, 10.773], [7.987, 1.631, 8.138], [7.657, 6.452, 5.372], [0.04, 3.918, 8.78], [5.44, 9.821, 7.269], [5.764, 9.775, 5.662], [8.961, 4.293, 8.419], [3.62, 9.653, 11.879], [7.056, 7.621, 11.426], [0.625, 1.473, 8.496], [3.611, 1.467, 5.744], [2.461, 5.691, 5.23], [6.161, 7.197, 14.207], [8.666, 0.412, 7.341], [9.098, 1.655, 11.129], [1.766, 6.825, 7.477], [0.959, 10.427, 8.898], [6.324, 6.992, 7.416], [8.077, 4.386, 9.755], [4.692, 3.046, 12.0], [6.371, 1.542, 8.211], [6.106, 6.777, 5.811], [9.139, 0.228, 11.821], [8.414, 3.063, 7.489], [5.112, 5.533, 5.408], [2.213, 0.127, 9.904], [1.471, 6.856, 5.868], [6.244, 7.978, 10.038], [10.272, 9.666, 9.692], [4.819, 0.511, 5.067], [3.615, 4.273, 11.865], [8.879, 8.308, 6.748], [5.998, 3.53, 11.153], [3.632, 4.993, 7.454], [3.628, 3.132, 5.421], [8.648, 2.846, 12.152], [0.135, 2.302, 10.913], [9.742, 9.31, 11.215], [0.434, 8.812, 12.114], [1.202, 9.896, 5.814], [1.726, 8.403, 5.334], [6.695, 4.834, 10.493], [1.096, 9.805, 7.418], [4.09, 7.516, 8.497], [7.354, 10.024, 5.335], [5.153, 2.795, 13.552], [2.308, 3.242, 9.814], [0.836, 2.718, 9.458], [10.402, 6.494, 5.601], [3.372, 9.297, 24.789], [8.628, 9.292, 24.801], [4.518, 0.544, 25.223], [2.819, 7.141, 20.546], [1.555, 2.304, 16.261], [-0.408, 2.292, 23.404], [0.45, 4.917, 16.181], [4.844, 5.796, 23.404], [4.514, 4.047, 25.218], [0.994, 5.888, 19.434], [3.368, 5.793, 24.788], [7.374, 2.292, 23.218], [3.566, 6.021, 14.584], [0.71, 0.544, 23.686], [8.928, 7.441, 21.186], [8.704, 9.477, 21.379], [2.605, 6.888, 13.24], [5.038, 4.311, 19.908], [-0.405, 9.294, 23.406], [7.37, 5.796, 23.217], [3.078, 9.964, 19.963], [3.034, 7.463, 18.545], [5.865, 3.77, 21.583], [0.704, 7.543, 23.682], [6.859, 1.965, 21.067], [7.164, 0.354, 17.664], [8.476, 0.91, 21.205], [2.078, 0.549, 25.162], [1.24, 6.571, 17.49], [9.772, 7.538, 25.216], [1.911, 3.858, 19.745], [4.514, 7.544, 25.219], [5.842, 5.992, 19.243], [6.985, 8.766, 20.45], [7.332, 0.544, 25.179], [4.068, 8.344, 17.049], [3.369, 2.293, 24.791], [1.073, 7.409, 21.539], [2.117, 5.79, 23.199], [8.067, 9.566, 16.369], [0.706, 4.042, 23.684], [2.123, 9.305, 23.201], [-0.375, 7.284, 16.302], [4.85, 9.297, 23.409], [-0.209, 5.9, 21.068], [3.02, 10.001, 16.747], [2.075, 4.045, 25.157], [8.626, 2.29, 24.801], [-0.411, 5.791, 23.401], [4.489, 7.986, 21.04], [7.329, 7.545, 25.174], [5.96, 4.045, 23.7], [9.771, 4.041, 25.218], [3.333, 5.235, 20.521], [2.122, 2.292, 23.2], [7.036, 3.309, 19.464], [2.075, 7.546, 25.151], [8.709, 5.192, 19.919], [5.191, 9.696, 20.182], [0.477, 8.388, 18.329], [8.624, 5.79, 24.8], [8.361, 4.685, 17.268], [7.328, 4.043, 25.174], [7.378, 9.302, 23.218], [7.48, 6.871, 19.767], [9.776, 0.541, 25.221], [3.704, 2.999, 19.384], [5.964, 0.545, 23.703], [0.199, 9.983, 20.883], [4.848, 2.294, 23.41], [5.959, 7.545, 23.701], [0.724, 4.212, 21.49], [6.25, 1.483, 16.111], [8.762, 9.846, 18.785], [2.752, 4.284, 15.039], [0.052, 10.025, 16.196], [4.957, 7.812, 15.243], [9.346, 8.694, 17.391], [7.535, 7.016, 14.953], [5.284, 4.145, 16.246], [1.107, 0.638, 18.186], [1.566, 0.446, 16.139], [2.182, 8.881, 13.099], [8.435, 1.94, 17.773], [6.084, 3.043, 15.178], [7.689, 3.707, 14.889], [5.645, 0.501, 21.648], [8.685, 3.578, 18.579], [5.406, 5.794, 13.849], [2.28, 4.527, 17.712], [6.266, 0.866, 19.346], [0.499, 2.959, 13.783], [8.963, 5.626, 15.425], [1.465, 0.282, 19.878], [9.535, 5.256, 13.374], [8.227, 7.364, 18.053], [-0.056, 3.388, 18.915], [10.229, 3.864, 12.563], [1.942, 0.163, 14.429], [2.651, 7.05, 16.121], [1.611, 1.889, 20.556]]}, "run_times": ["melt and quench of 2 cells with the learned potential PET-MAD, 64 runs (173 atoms): 2,274 to 6,916 s each on 4 vCPUs (AMD EPYC, Intel Xeon).", "r²SCAN relaxation in VASP, 128 runs (173 atoms): 1,358 to 14,206 s each on 16 vCPUs (AMD EPYC, Intel Xeon).", "HSE06 single point in VASP, 4 runs (173 atoms): 2,264 to 3,886 s each on 16 vCPUs (AMD EPYC, Intel Xeon)."]}